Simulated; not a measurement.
{"series": "H that leaves one passivated site, to end in a nearby bond (at H107, a dangling bond on As, backed by one Al, one Ga and one In) in a stack of Al₂O₃ on As-terminated In₀.₅Ga₀.₅As(001), by the charge", "what_changes": "the charge", "about": "These values are gathered from the members' own records, and the series may have further members that aren't given here. A pair of members is compared in the methods that have both. The methods disagree on it if two put it in opposite orders, each by more than any stated margin, and it's otherwise too close to tell if one is within that margin. Signs are counted likewise. A percentage is null where the mean size is within the margin. Agreement between methods doesn't show that they're right.", "quantities": [{"quantity": "the barrier from the start, in eV", "methods_and_checks": [{"for": ["−1"], "about": "Plane-wave PAW DFT, with waves that fade out about a cutoff of 510 eV and end at 561, the one k-point (¼, ¼, ¼) and 0.01 eV of Gaussian smearing. A learned potential proposed each route, and r²SCAN and HSE06 each relaxed its ends and its elastic band, unless a member's note says otherwise. The other hybrids are single points on HSE06's path, and the other functionals on r²SCAN's. Each member has its own lowest route, so the partner atoms can differ, as well as what the series changes. A route has a start and an end. Each is this route's own local minimum, with the reactants or the products side by side, and their lowest form can lie well under it. Against 10 measured activation energies of H₂'s reaction with dangling bonds and of the H's loss, with zero-point terms, HSE06 was 0.35 eV off on average (16% of their size). That missed our marks, but beat predicting no change between like cases. The others' mean misses were: HISS 0.36 eV (17%), r²SCAN 0.39 eV (18%). At the Si and Ge of a channel, its barriers counted from H₂ in the gas were on average 0.33 eV too low (21%), and its energies to free an H atom 0.48 eV too high (18%). Some of the measured barriers count from H₂ dissolved in the oxide, which could move that first error by 0.1 eV (6%) either way. Those are all in Si, SiGe, SiC or SiO₂, and no other material's, passivant's or step's energy was checked. For Al₂O₃ on As-terminated In₀.₅Ga₀.₅As(001), the HSE06 barrier for holes from In₀.₅Ga₀.₅As into amorphous Al₂O₃, as a mean over its interfaces, is 1.17 eV (44%) over one laboratory's measurement. For Al₂O₃ on As-terminated In₀.₅Ga₀.₅As(001), the HSE06 barrier for electrons from the valence edge of In₀.₅Ga₀.₅As into amorphous Al₂O₃, as a mean over its interfaces, is 1.76 eV (52%) under the median of 2 laboratories' measurements. On Al₂O₃ on As-terminated In₀.₅Ga₀.₅As(001): Its faces' As was allowed to bond to the film's metal but not to O, which sets a large dipole. Seven As atoms there are threefold. In HSE06 the film's bands, and probably its defects' levels with them, lie 1.7 eV lower against the channel than on a cation-terminated (001) face, and the barrier for electrons is 1.1 eV in place of 2.8. Measured barriers are nearer the latter."}, {"for": ["no added charge"], "about": "Plane-wave PAW DFT, with waves that fade out about a cutoff of 510 eV and end at 561, the one k-point (¼, ¼, ¼) and 0.01 eV of Gaussian smearing. A learned potential proposed each route, and r²SCAN and HSE06 each relaxed its ends and its elastic band, unless a member's note says otherwise. The other hybrids are single points on HSE06's path, and the other functionals on r²SCAN's. Each member has its own lowest route, so the partner atoms can differ, as well as what the series changes. A route has a start and an end. Each is this route's own local minimum, with the reactants or the products side by side, and their lowest form can lie well under it. Against 10 measured activation energies of H₂'s reaction with dangling bonds and of the H's loss, with zero-point terms, HSE06 was 0.35 eV off on average (16% of their size). That missed our marks, but beat predicting no change between like cases. The others' mean misses were: HISS 0.36 eV (17%), r²SCAN 0.39 eV (18%). At the Si and Ge of a channel, its barriers counted from H₂ in the gas were on average 0.33 eV too low (21%), and its energies to free an H atom 0.48 eV too high (18%). Some of the measured barriers count from H₂ dissolved in the oxide, which could move that first error by 0.1 eV (6%) either way. Those are all in Si, SiGe, SiC or SiO₂, and no other material's, passivant's or step's energy was checked. On Al₂O₃ on As-terminated In₀.₅Ga₀.₅As(001): Its faces' As was allowed to bond to the film's metal but not to O, which sets a large dipole. Seven As atoms there are threefold. In HSE06 the film's bands, and probably its defects' levels with them, lie 1.7 eV lower against the channel than on a cation-terminated (001) face, and the barrier for electrons is 1.1 eV in place of 2.8. Measured barriers are nearer the latter."}], "members": [{"member": "−1", "note": "It breaks As2–H248. It forms As5–H248. In HSE06 and r²SCAN H248 ends on As5 alone, and not midway in a bond.", "HSE06": 0.96, "HISS": 0.96, "r²SCAN": 0.89}, {"member": "no added charge", "note": "It breaks As2–H248 and Ga12–As20. It forms As20–H248 and Al118–O183. In HSE06 and r²SCAN H248 ends on As20 alone, and not midway in a bond. In HSE06 the program warned that an end may lie above its minimum, which would make the barrier from it too low. In HSE06 the path passes a well of at least 1.10 eV, so it is more than one step, and only one of its tops was climbed. In HSE06 the path dips at least 0.60 eV under its end on that side of the top, so the barrier from that dip is higher. In r²SCAN another route's end, with the products placed otherwise, lies 0.25 eV under this one's, so the barrier from there is that much higher. The two paths differ in whether Al118–O183 changes, so some of the functionals' spread may come from that.", "HSE06": 1.29, "HISS": 1.43, "r²SCAN": 1.35, "RPBE": 1.3}], "agreement": {"margin": 0.05, "all methods": {"on_each_member's_sign": {"agree": 2, "disagree": 0}, "on_each_pair's_order": {"agree": 1, "disagree": 0}}, "HISS against HSE06": {"on_each_member's_sign": {"agree": 2, "disagree": 0}, "on_each_pair's_order": {"agree": 1, "disagree": 0}, "mean_difference": 0.07, "mean_absolute_difference_as_percent_of_the_mean_size": 6.2, "mean_absolute_difference_in_changes_between_members_as_percent_of_their_mean_size": 42.4}, "r²SCAN against HSE06": {"on_each_member's_sign": {"agree": 2, "disagree": 0}, "on_each_pair's_order": {"agree": 1, "disagree": 0}, "mean_difference": -0.005, "mean_absolute_difference_as_percent_of_the_mean_size": 5.8, "mean_absolute_difference_in_changes_between_members_as_percent_of_their_mean_size": 39.4}}}, {"quantity": "the reverse barrier, in eV", "methods_and_checks": [{"for": ["−1", "+1"], "about": "Plane-wave PAW DFT, with waves that fade out about a cutoff of 510 eV and end at 561, the one k-point (¼, ¼, ¼) and 0.01 eV of Gaussian smearing. A learned potential proposed each route, and r²SCAN and HSE06 each relaxed its ends and its elastic band, unless a member's note says otherwise. The other hybrids are single points on HSE06's path, and the other functionals on r²SCAN's. Each member has its own lowest route, so the partner atoms can differ, as well as what the series changes. A route has a start and an end. Each is this route's own local minimum, with the reactants or the products side by side, and their lowest form can lie well under it. Against 10 measured activation energies of H₂'s reaction with dangling bonds and of the H's loss, with zero-point terms, HSE06 was 0.35 eV off on average (16% of their size). That missed our marks, but beat predicting no change between like cases. The others' mean misses were: HISS 0.36 eV (17%), r²SCAN 0.39 eV (18%). At the Si and Ge of a channel, its barriers counted from H₂ in the gas were on average 0.33 eV too low (21%), and its energies to free an H atom 0.48 eV too high (18%). Some of the measured barriers count from H₂ dissolved in the oxide, which could move that first error by 0.1 eV (6%) either way. Those are all in Si, SiGe, SiC or SiO₂, and no other material's, passivant's or step's energy was checked. For Al₂O₃ on As-terminated In₀.₅Ga₀.₅As(001), the HSE06 barrier for holes from In₀.₅Ga₀.₅As into amorphous Al₂O₃, as a mean over its interfaces, is 1.17 eV (44%) over one laboratory's measurement. For Al₂O₃ on As-terminated In₀.₅Ga₀.₅As(001), the HSE06 barrier for electrons from the valence edge of In₀.₅Ga₀.₅As into amorphous Al₂O₃, as a mean over its interfaces, is 1.76 eV (52%) under the median of 2 laboratories' measurements. On Al₂O₃ on As-terminated In₀.₅Ga₀.₅As(001): Its faces' As was allowed to bond to the film's metal but not to O, which sets a large dipole. Seven As atoms there are threefold. In HSE06 the film's bands, and probably its defects' levels with them, lie 1.7 eV lower against the channel than on a cation-terminated (001) face, and the barrier for electrons is 1.1 eV in place of 2.8. Measured barriers are nearer the latter."}, {"for": ["no added charge"], "about": "Plane-wave PAW DFT, with waves that fade out about a cutoff of 510 eV and end at 561, the one k-point (¼, ¼, ¼) and 0.01 eV of Gaussian smearing. A learned potential proposed each route, and r²SCAN and HSE06 each relaxed its ends and its elastic band, unless a member's note says otherwise. The other hybrids are single points on HSE06's path, and the other functionals on r²SCAN's. Each member has its own lowest route, so the partner atoms can differ, as well as what the series changes. A route has a start and an end. Each is this route's own local minimum, with the reactants or the products side by side, and their lowest form can lie well under it. Against 10 measured activation energies of H₂'s reaction with dangling bonds and of the H's loss, with zero-point terms, HSE06 was 0.35 eV off on average (16% of their size). That missed our marks, but beat predicting no change between like cases. The others' mean misses were: HISS 0.36 eV (17%), r²SCAN 0.39 eV (18%). At the Si and Ge of a channel, its barriers counted from H₂ in the gas were on average 0.33 eV too low (21%), and its energies to free an H atom 0.48 eV too high (18%). Some of the measured barriers count from H₂ dissolved in the oxide, which could move that first error by 0.1 eV (6%) either way. Those are all in Si, SiGe, SiC or SiO₂, and no other material's, passivant's or step's energy was checked. On Al₂O₃ on As-terminated In₀.₅Ga₀.₅As(001): Its faces' As was allowed to bond to the film's metal but not to O, which sets a large dipole. Seven As atoms there are threefold. In HSE06 the film's bands, and probably its defects' levels with them, lie 1.7 eV lower against the channel than on a cation-terminated (001) face, and the barrier for electrons is 1.1 eV in place of 2.8. Measured barriers are nearer the latter."}], "members": [{"member": "−1", "note": "It breaks As2–H248. It forms As5–H248. In HSE06 and r²SCAN H248 ends on As5 alone, and not midway in a bond.", "HSE06": 0.89, "HISS": 0.89, "r²SCAN": 0.83}, {"member": "no added charge", "note": "It breaks As2–H248 and Ga12–As20. It forms As20–H248 and Al118–O183. In HSE06 and r²SCAN H248 ends on As20 alone, and not midway in a bond. In HSE06 the program warned that an end may lie above its minimum, which would make the barrier from it too low. In HSE06 the path passes a well of at least 1.10 eV, so it is more than one step, and only one of its tops was climbed. In HSE06 the path dips at least 0.60 eV under its end on that side of the top, so the barrier from that dip is higher. In r²SCAN another route's end, with the products placed otherwise, lies 0.25 eV under this one's, so the barrier from there is that much higher. The two paths differ in whether Al118–O183 changes, so some of the functionals' spread may come from that.", "HSE06": 0.63, "HISS": 0.79, "r²SCAN": 0.72, "RPBE": 0.58}, {"member": "+1", "note": "It breaks As2–H248 and As3–Ga12. It forms As3–H248, Al118–O183 and O206–Al234. In HSE06 and r²SCAN H248 ends on As3 alone, and not midway in a bond. In HSE06 and r²SCAN the program warned that an end may lie above its minimum, which would make the barrier from it too low. In HSE06 the path passes a well of at least 1.30 eV, which may come from a detour of the band, and only one of its tops was climbed. In HSE06 the path dips at least 0.09 eV under its start on that side of the top, so the barrier from that dip is higher. In r²SCAN the path passes a well of at least 1.03 eV, which may come from a detour of the band, and only one of its tops was climbed. In r²SCAN the path dips at least 0.08 eV under its start on that side of the top, so the barrier from that dip is higher. In r²SCAN another route's end, with the products placed otherwise, lies 0.30 eV under this one's, so the barrier from there is that much higher. The two paths differ in whether O206–Al234 changes, so some of the functionals' spread may come from that.", "HSE06": 0.68, "HISS": 0.78, "r²SCAN": 0.61}], "agreement": {"margin": 0.05, "all methods": {"on_each_member's_sign": {"agree": 3, "disagree": 0}, "on_each_pair's_order": {"agree": 2, "disagree": 0, "too_close_to_tell": 1}}, "HISS against HSE06": {"on_each_member's_sign": {"agree": 3, "disagree": 0}, "on_each_pair's_order": {"agree": 2, "disagree": 0, "too_close_to_tell": 1}, "mean_difference": 0.0867, "mean_absolute_difference_as_percent_of_the_mean_size": 11.8, "mean_absolute_difference_in_changes_between_members_as_percent_of_their_mean_size": 61.5}, "r²SCAN against HSE06": {"on_each_member's_sign": {"agree": 3, "disagree": 0}, "on_each_pair's_order": {"agree": 2, "disagree": 0, "too_close_to_tell": 1}, "mean_difference": -0.0133, "mean_absolute_difference_as_percent_of_the_mean_size": 10.0, "mean_absolute_difference_in_changes_between_members_as_percent_of_their_mean_size": 61.5}}}, {"quantity": "the reaction energy, in eV", "methods_and_checks": [{"for": ["−1"], "about": "Plane-wave PAW DFT, with waves that fade out about a cutoff of 510 eV and end at 561, the one k-point (¼, ¼, ¼) and 0.01 eV of Gaussian smearing. A learned potential proposed each route, and r²SCAN and HSE06 each relaxed its ends and its elastic band, unless a member's note says otherwise. The other hybrids are single points on HSE06's path, and the other functionals on r²SCAN's. Each member has its own lowest route, so the partner atoms can differ, as well as what the series changes. A route has a start and an end. Each is this route's own local minimum, with the reactants or the products side by side, and their lowest form can lie well under it. Against 10 measured activation energies of H₂'s reaction with dangling bonds and of the H's loss, with zero-point terms, HSE06 was 0.35 eV off on average (16% of their size). That missed our marks, but beat predicting no change between like cases. The others' mean misses were: HISS 0.36 eV (17%), r²SCAN 0.39 eV (18%). At the Si and Ge of a channel, its barriers counted from H₂ in the gas were on average 0.33 eV too low (21%), and its energies to free an H atom 0.48 eV too high (18%). Some of the measured barriers count from H₂ dissolved in the oxide, which could move that first error by 0.1 eV (6%) either way. Those are all in Si, SiGe, SiC or SiO₂, and no other material's, passivant's or step's energy was checked. For Al₂O₃ on As-terminated In₀.₅Ga₀.₅As(001), the HSE06 barrier for holes from In₀.₅Ga₀.₅As into amorphous Al₂O₃, as a mean over its interfaces, is 1.17 eV (44%) over one laboratory's measurement. For Al₂O₃ on As-terminated In₀.₅Ga₀.₅As(001), the HSE06 barrier for electrons from the valence edge of In₀.₅Ga₀.₅As into amorphous Al₂O₃, as a mean over its interfaces, is 1.76 eV (52%) under the median of 2 laboratories' measurements. On Al₂O₃ on As-terminated In₀.₅Ga₀.₅As(001): Its faces' As was allowed to bond to the film's metal but not to O, which sets a large dipole. Seven As atoms there are threefold. In HSE06 the film's bands, and probably its defects' levels with them, lie 1.7 eV lower against the channel than on a cation-terminated (001) face, and the barrier for electrons is 1.1 eV in place of 2.8. Measured barriers are nearer the latter."}, {"for": ["no added charge"], "about": "Plane-wave PAW DFT, with waves that fade out about a cutoff of 510 eV and end at 561, the one k-point (¼, ¼, ¼) and 0.01 eV of Gaussian smearing. A learned potential proposed each route, and r²SCAN and HSE06 each relaxed its ends and its elastic band, unless a member's note says otherwise. The other hybrids are single points on HSE06's path, and the other functionals on r²SCAN's. Each member has its own lowest route, so the partner atoms can differ, as well as what the series changes. A route has a start and an end. Each is this route's own local minimum, with the reactants or the products side by side, and their lowest form can lie well under it. Against 10 measured activation energies of H₂'s reaction with dangling bonds and of the H's loss, with zero-point terms, HSE06 was 0.35 eV off on average (16% of their size). That missed our marks, but beat predicting no change between like cases. The others' mean misses were: HISS 0.36 eV (17%), r²SCAN 0.39 eV (18%). At the Si and Ge of a channel, its barriers counted from H₂ in the gas were on average 0.33 eV too low (21%), and its energies to free an H atom 0.48 eV too high (18%). Some of the measured barriers count from H₂ dissolved in the oxide, which could move that first error by 0.1 eV (6%) either way. Those are all in Si, SiGe, SiC or SiO₂, and no other material's, passivant's or step's energy was checked. On Al₂O₃ on As-terminated In₀.₅Ga₀.₅As(001): Its faces' As was allowed to bond to the film's metal but not to O, which sets a large dipole. Seven As atoms there are threefold. In HSE06 the film's bands, and probably its defects' levels with them, lie 1.7 eV lower against the channel than on a cation-terminated (001) face, and the barrier for electrons is 1.1 eV in place of 2.8. Measured barriers are nearer the latter."}], "members": [{"member": "−1", "note": "It breaks As2–H248. It forms As5–H248. In HSE06 and r²SCAN H248 ends on As5 alone, and not midway in a bond.", "HSE06": 0.07, "HISS": 0.07, "r²SCAN": 0.06}, {"member": "no added charge", "note": "It breaks As2–H248 and Ga12–As20. It forms As20–H248 and Al118–O183. In HSE06 and r²SCAN H248 ends on As20 alone, and not midway in a bond. In HSE06 the program warned that an end may lie above its minimum, which would make the barrier from it too low. In HSE06 the path passes a well of at least 1.10 eV, so it is more than one step, and only one of its tops was climbed. In HSE06 the path dips at least 0.60 eV under its end on that side of the top, so the barrier from that dip is higher. In r²SCAN another route's end, with the products placed otherwise, lies 0.25 eV under this one's, so the barrier from there is that much higher. The two paths differ in whether Al118–O183 changes, so some of the functionals' spread may come from that.", "HSE06": 0.65, "HISS": 0.64, "r²SCAN": 0.63, "RPBE": 0.72}], "agreement": {"margin": 0.05, "all methods": {"on_each_member's_sign": {"agree": 2, "disagree": 0}, "on_each_pair's_order": {"agree": 1, "disagree": 0}}, "HISS against HSE06": {"on_each_member's_sign": {"agree": 2, "disagree": 0}, "on_each_pair's_order": {"agree": 1, "disagree": 0}, "mean_difference": -0.005, "mean_absolute_difference_as_percent_of_the_mean_size": 1.4, "mean_absolute_difference_in_changes_between_members_as_percent_of_their_mean_size": 1.7}, "r²SCAN against HSE06": {"on_each_member's_sign": {"agree": 2, "disagree": 0}, "on_each_pair's_order": {"agree": 1, "disagree": 0}, "mean_difference": -0.015, "mean_absolute_difference_as_percent_of_the_mean_size": 4.2, "mean_absolute_difference_in_changes_between_members_as_percent_of_their_mean_size": 1.7}}}, {"quantity": "the top's height over the separated reactants, with the site neutral, any molecule in the gas and any carrier at the band edge of In₀.₅Ga₀.₅As, in eV", "methods_and_checks": [{"for": ["−1", "+1"], "about": "Plane-wave PAW DFT, with waves that fade out about a cutoff of 510 eV and end at 561, the one k-point (¼, ¼, ¼) and 0.01 eV of Gaussian smearing. A learned potential proposed each route, and r²SCAN and HSE06 each relaxed its ends and its elastic band, unless a member's note says otherwise. The other hybrids are single points on HSE06's path, and the other functionals on r²SCAN's. Each member has its own lowest route, so the partner atoms can differ, as well as what the series changes. A route has a start and an end. Each is this route's own local minimum, with the reactants or the products side by side, and their lowest form can lie well under it. Against 10 measured activation energies of H₂'s reaction with dangling bonds and of the H's loss, with zero-point terms, HSE06 was 0.35 eV off on average (16% of their size). That missed our marks, but beat predicting no change between like cases. The others' mean misses were: HISS 0.36 eV (17%), r²SCAN 0.39 eV (18%). At the Si and Ge of a channel, its barriers counted from H₂ in the gas were on average 0.33 eV too low (21%), and its energies to free an H atom 0.48 eV too high (18%). Some of the measured barriers count from H₂ dissolved in the oxide, which could move that first error by 0.1 eV (6%) either way. Those are all in Si, SiGe, SiC or SiO₂, and no other material's, passivant's or step's energy was checked. For Al₂O₃ on As-terminated In₀.₅Ga₀.₅As(001), the HSE06 barrier for holes from In₀.₅Ga₀.₅As into amorphous Al₂O₃, as a mean over its interfaces, is 1.17 eV (44%) over one laboratory's measurement. For Al₂O₃ on As-terminated In₀.₅Ga₀.₅As(001), the HSE06 barrier for electrons from the valence edge of In₀.₅Ga₀.₅As into amorphous Al₂O₃, as a mean over its interfaces, is 1.76 eV (52%) under the median of 2 laboratories' measurements. On Al₂O₃ on As-terminated In₀.₅Ga₀.₅As(001): Its faces' As was allowed to bond to the film's metal but not to O, which sets a large dipole. Seven As atoms there are threefold. In HSE06 the film's bands, and probably its defects' levels with them, lie 1.7 eV lower against the channel than on a cation-terminated (001) face, and the barrier for electrons is 1.1 eV in place of 2.8. Measured barriers are nearer the latter."}, {"for": ["no added charge"], "about": "Plane-wave PAW DFT, with waves that fade out about a cutoff of 510 eV and end at 561, the one k-point (¼, ¼, ¼) and 0.01 eV of Gaussian smearing. A learned potential proposed each route, and r²SCAN and HSE06 each relaxed its ends and its elastic band, unless a member's note says otherwise. The other hybrids are single points on HSE06's path, and the other functionals on r²SCAN's. Each member has its own lowest route, so the partner atoms can differ, as well as what the series changes. A route has a start and an end. Each is this route's own local minimum, with the reactants or the products side by side, and their lowest form can lie well under it. Against 10 measured activation energies of H₂'s reaction with dangling bonds and of the H's loss, with zero-point terms, HSE06 was 0.35 eV off on average (16% of their size). That missed our marks, but beat predicting no change between like cases. The others' mean misses were: HISS 0.36 eV (17%), r²SCAN 0.39 eV (18%). At the Si and Ge of a channel, its barriers counted from H₂ in the gas were on average 0.33 eV too low (21%), and its energies to free an H atom 0.48 eV too high (18%). Some of the measured barriers count from H₂ dissolved in the oxide, which could move that first error by 0.1 eV (6%) either way. Those are all in Si, SiGe, SiC or SiO₂, and no other material's, passivant's or step's energy was checked. On Al₂O₃ on As-terminated In₀.₅Ga₀.₅As(001): Its faces' As was allowed to bond to the film's metal but not to O, which sets a large dipole. Seven As atoms there are threefold. In HSE06 the film's bands, and probably its defects' levels with them, lie 1.7 eV lower against the channel than on a cation-terminated (001) face, and the barrier for electrons is 1.1 eV in place of 2.8. Measured barriers are nearer the latter."}], "members": [{"member": "−1", "note": "It breaks As2–H248. It forms As5–H248. In HSE06 and r²SCAN H248 ends on As5 alone, and not midway in a bond.", "HSE06": 1.48, "HISS": 1.31, "r²SCAN": 1.49}, {"member": "no added charge", "note": "It breaks As2–H248 and Ga12–As20. It forms As20–H248 and Al118–O183. In HSE06 and r²SCAN H248 ends on As20 alone, and not midway in a bond. In HSE06 the program warned that an end may lie above its minimum, which would make the barrier from it too low. In HSE06 the path passes a well of at least 1.10 eV, so it is more than one step, and only one of its tops was climbed. In HSE06 the path dips at least 0.60 eV under its end on that side of the top, so the barrier from that dip is higher. In r²SCAN another route's end, with the products placed otherwise, lies 0.25 eV under this one's, so the barrier from there is that much higher. The two paths differ in whether Al118–O183 changes, so some of the functionals' spread may come from that.", "HSE06": 1.29, "HISS": 1.43, "r²SCAN": 1.35, "RPBE": 1.3}, {"member": "+1", "note": "It breaks As2–H248 and As3–Ga12. It forms As3–H248, Al118–O183 and O206–Al234. In HSE06 and r²SCAN H248 ends on As3 alone, and not midway in a bond. In HSE06 and r²SCAN the program warned that an end may lie above its minimum, which would make the barrier from it too low. In HSE06 the path passes a well of at least 1.30 eV, which may come from a detour of the band, and only one of its tops was climbed. In HSE06 the path dips at least 0.09 eV under its start on that side of the top, so the barrier from that dip is higher. In r²SCAN the path passes a well of at least 1.03 eV, which may come from a detour of the band, and only one of its tops was climbed. In r²SCAN the path dips at least 0.08 eV under its start on that side of the top, so the barrier from that dip is higher. In r²SCAN another route's end, with the products placed otherwise, lies 0.30 eV under this one's, so the barrier from there is that much higher. The two paths differ in whether O206–Al234 changes, so some of the functionals' spread may come from that.", "HSE06": 1.44, "HISS": 1.49, "r²SCAN": 1.56}], "agreement": {"margin": 0.05, "all methods": {"on_each_member's_sign": {"agree": 3, "disagree": 0}, "on_each_pair's_order": {"agree": 1, "disagree": 1, "too_close_to_tell": 1}}, "HISS against HSE06": {"on_each_member's_sign": {"agree": 3, "disagree": 0}, "on_each_pair's_order": {"agree": 1, "disagree": 1, "too_close_to_tell": 1}, "mean_difference": 0.00667, "mean_absolute_difference_as_percent_of_the_mean_size": 8.6, "mean_absolute_difference_in_changes_between_members_as_percent_of_their_mean_size": 163.2}, "r²SCAN against HSE06": {"on_each_member's_sign": {"agree": 3, "disagree": 0}, "on_each_pair's_order": {"agree": 2, "disagree": 0, "too_close_to_tell": 1}, "mean_difference": 0.0633, "mean_absolute_difference_as_percent_of_the_mean_size": 4.5, "mean_absolute_difference_in_changes_between_members_as_percent_of_their_mean_size": 57.9}}}]}